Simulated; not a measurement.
{"formula": "La3Ga5SiO14", "space_group": "P3", "property": "large polarons", "method": {"name": "r²SCAN, by Fröhlich's model and Feynman's solution of it, from the band masses, the Born charges and the vibrations at Γ", "program": "dft", "known_error": "In our tests on six simple semiconductors and halides, the electrons' coupling lay within 20% of the value that follows from measurements in five (listed by Devreese, arXiv:cond-mat/0004497) and was half of it in CuCl (whose measured phonon we took from memory), and holes, edges of d or f bands and compounds of Pb, Bi or Po weren't tested."}, "notes": ["Masses are in electron masses, at the polar phonons' energy from each band edge, and α is the Fröhlich coupling. The model leaves out short-range forces, which can trap a carrier whatever its α.", "Here k is in the reciprocal vectors of the cell that is given.", "The remaining notes are on the crystal's structure and ground state.", "The gap in r²SCAN is typically 20 to 30% too narrow, by our tests."], "caution": "Some of these results are doubtful; see the notes after them.", "structure": {"cell": {"a": 8.182, "c": 5.086}, "sites": [["La", "3d", 0.329, 0.0819, 0], ["Ga", "1a", 0, 0, 0.4862], ["Ga", "1b", "1/3", "2/3", 1.0194], ["Ga", "3d", 0.098, 0.6648, 0.5038], ["Si", "1c", "2/3", "1/3", 0.5542], ["O", "1a", 0, 0, 0.8424], ["O", "1c", "2/3", "1/3", 0.2372], ["O", "3d", -0.0067, 0.7928, 0.3346], ["O", "3d", 0.121, 0.5078, 0.2707], ["O", "3d", 0.2122, 0.4378, 0.7992], ["O", "3d", 0.5137, 0.3811, 0.6917]], "relaxed_in": "r²SCAN", "starting_structure": "a calculated one from the Materials Project"}, "values": {"electron_frohlich_coupling": 2.71, "electron_polaron_binding_meV": 136, "electron_polaron_mass_m_e": 0.76, "hole_frohlich_coupling": null, "hole_polaron_binding_meV": null, "hole_polaron_mass_m_e": null, "mean_longitudinal_polar_phonon_meV": 48}, "ground_state": {"method": "r²SCAN", "program": "dft", "energy_above_hull_meV_per_atom": 1, "magnetic_order": "none"}, "notes_on_the_results": {"notes": ["ε∞ is 3.71 and ε₀ is 26.1, and 1/ε∞ − 1/ε₀, as a mean over directions, is 0.230. The longitudinal polar modes that screen most lie between 16 and 92 meV. One mean stands for them only roughly.", "Electrons, at Γ: the conductivity mass is 0.44, and α uses ⟨√m⟩² = 0.44. Summed over the polar modes, α is 2.71, and with a mean phonon of 48 meV the length √(ħ/2mω) is 13.4 Å. The polaron is bound by 136 meV, and its mass is 0.76.", "Holes, at a point near k = (0.2, 0, 0): the conductivity mass is 4.3, and α uses ⟨√m⟩² = 9.0. Summed over the polar modes, α is 11.84, and with a mean phonon of 50 meV the length √(ħ/2mω) is 2.9 Å. The polaron is bound by 888 meV, and its mass is 7000. With the band's anisotropy, the coupling is taken to add to the polaron's mass as α = 17.64 would in a round band. By direction and band, the masses run from about 1.9 to 55 or more, so one mass stands for them only roughly. The polaron's binding and mass are unsure, since so strongly coupled a carrier may well trap itself and hop, which a large polaron's model doesn't describe. None of these numbers for the holes counts as a value, since in r²SCAN another valley at a point near k = (0, 0, 0.45), or a flat stretch of the band, lies within 0.05 eV of their edge, and the model leaves that out."]}, "run_times": {"this_property": ["r²SCAN DFPT Γ-point phonons, permittivity and Born charges with their ground state (23 atoms, 36 k-points, further k-points of its own for the field's response): 56 s on 16 vCPUs (AMD EPYC).", "r²SCAN single point with band energies, 2 runs (23 atoms, 36 k-points): 40 s (bands at 77 k-points) and 67 s (bands at 392 k-points) on 16 vCPUs.", "r²SCAN single point with band energies, 3 runs (23 atoms, 36 k-points): from 27 s (bands at 4 k-points) to 33 s (bands at 9 k-points) on 4 vCPUs (Intel Xeon), summing to 91 s.", "Together these used 50 vCPU-minutes."]}}